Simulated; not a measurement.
{"formula": "Cu2U3S7", "space_group": "P6_3", "property": "magnetic ground state among collinear orders", "method": {"name": "r²SCAN", "program": "dft", "known_error": "On compounds of Ce, Yb and the actinides in our tests, it told rightly whether a magnet has a net moment or is an antiferromagnet in 29 of 41, and gave moments to 30 of 43 that have no magnetic order. Its competing phases and elements may have used any of our builds. Put on one zero, their energies agreed within 0.13 meV per atom in nine of ten, but about one magnetic run in fifty ended in another state."}, "notes": ["The moments are spins alone, and a site's is that within a sphere whose radius is about 0.4 of its atom's shortest bond.", "A label such as Cu1 counts that element's sites, in the structure's order.", "The values with spin–orbit coupling rest on a further run, with no atom moved and the spins started along c. All the others leave it out. A small change in an actinide's spin doesn't show that the coupling matters little.", "A partly filled 5f shell has several states in r²SCAN, and a calculation can end in one that is up to 0.1 eV per atom above the lowest, with another gap and another ranking of the magnetic orders.", "The moments on uranium are the spins alone, without the orbital moment, which opposes the spin and is usually as large or larger. The real moments on uranium, and their order, may be quite different, or they may vanish.", "r²SCAN puts the filled 5f levels of uranium too high and the empty ones too low, so the real gap may be much wider than r²SCAN's."], "caution": "Some of these results are doubtful; see the notes after them.", "structure": {"cell": {"a": 9.772, "c": 5.745}, "sites": [["Cu", "2a", 0, 0, 0], ["Cu", "2b", "1/3", "2/3", 0.1509], ["U", "6c", 0.1506, 0.3803, 0.5374], ["S", "2b", "1/3", "2/3", 0.7573], ["S", "6c", 0.0852, 0.5695, 0.2888], ["S", "6c", 0.1067, 0.258, 0.0164]], "relaxed_in": "r²SCAN", "starting_structure": "a calculated one from the Materials Project"}, "values": {"magnetic_order": "ferromagnetic", "kind_of_order_is_decided_in_this_method": true, "net_moment_μB_per_formula_unit": 6.0, "magnetisation_T": 0.29, "site_moments_μB": {"Cu1": -0.04, "Cu2": -0.08, "U": 1.94, "S1": -0.06, "S2": -0.07, "S3": -0.04}, "with_spin_orbit": {"sizes_of_spin_moments_μB": {"U": 1.8}, "net_spin_moment_μB_per_formula_unit": 5.65}, "without_it_on_the_same_k_points": {"sizes_of_spin_moments_μB": {"U": 1.94}, "net_spin_moment_μB_per_formula_unit": 6.0}, "list_of_orders": [{"order": "parallel spins", "energy_meV_per_magnetic_atom": 0}, {"order": "spins opposed in none of the U–U pairs at 4.25 Å, half at 4.33 Å, half at 5.41 Å, none at 5.61 Å and all at 5.75 Å", "energy_meV_per_magnetic_atom": 9.5}, {"order": "spins opposed in none of the U–U pairs at 4.25 Å, all at 4.33 Å, all at 5.41 Å, none at 5.61 Å and none at 5.75 Å", "energy_meV_per_magnetic_atom": 14.6}, {"order": "spins opposed in 2/3 of the U–U pairs at 4.25 Å, none at 4.33 Å, 2/3 at 5.41 Å, none at 5.61 Å and none at 5.75 Å", "energy_meV_per_magnetic_atom": 17.4}]}, "ground_state": {"method": "r²SCAN", "program": "dft", "energy_above_hull_meV_per_atom": 0}, "notes_on_the_results": {"notes": ["By their coarse meshes of k-points, the list's energies can be several meV off.", "The pairs that S bridges at over 140° are U–S–U at 5.41 Å (149°) and 5.61 Å (156°).", "This is the lowest state found from ten collinear starts. The list's distances and energies, per U, are from rougher runs with fewer k-points, on the structure relaxed from parallel spins. With the full k-points, and relaxed only where that promised a gain, the best other state lies 9.4 meV per U higher. The list leaves out further states, from +22 up."]}}